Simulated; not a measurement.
{"formula": "HfMo2O8", "space_group": "C2/c", "property": "point defect", "of": {"defect": "Mo on Hf's site"}, "method": {"name": "r²SCAN supercell at one k-point, searched from several starting structures in PBEsol, relaxed in VASP, given its energies by single points in our DFT code, corrected for its size, and set against HSE06's band edges", "program": "VASP 6.6.1 for the supercells' structures, with our DFT code for their energies, our DFT code for the band edges and the permittivity, and pydefect 0.10.1 for the correction", "known_error": "This sort of defect wasn't checked systematically, but donors' levels deeper than 0.1 eV were 0.4 eV from measured ones on average, and anion vacancies' 0.6 eV; formation energies were 0.5 eV off for Schottky and Frenkel pairs, nearly all in halides, and a like calculation of neutral oxygen vacancies was 0.8 eV off. All those tests but the oxygen vacancies' had VASP's energies for the supercells, and not our DFT code's. The cells weren't relaxed again in our DFT code, which would usually change the energies only slightly. A capture's relaxation and emission peak are more sensitive to that."}, "notes": ["Charges from +2 to −2 were calculated, in a supercell of 88 atoms whose images lie 10.8 Å apart. There, at one mean-value k-point, away from Γ, VASP relaxed 20 defect structures with PBEsol, and then, with r²SCAN, the best at each charge that the defect held. A relaxation stops, often at its first step in the second functional, once it is predicted to gain under 4 meV more in the first or 8 meV in the second, and that gain is counted. One that runs out of steps may have up to 50 meV left. The size correction (after Kumagai and Oba) uses a static permittivity of 10.8 to 15.3 by axis.", "Where Mo has a partly filled d or f shell, its levels are less sure, since r²SCAN misplaces such a shell.", "Each charge's spin was chosen in PBEsol, at a k-point that splits degenerate levels, so a higher one may be the true one. Only the nearest neighbours are listed, so longer bonds may be left out. In such a compound of Mo, HSE06's gap may be too wide as well as too narrow, and the levels' depths err with it. The edges' error also passes into the formation energies of charged states, and of those with a shallow or localised carrier.", "The remaining notes are on the crystal's structure and ground state.", "In a wide-gap oxide of Ti, V, Nb, Ta, Mo or W, the gap in r²SCAN is typically 0 to 15% below the measured edge of absorption, by our tests."], "caution": "Some of these results are doubtful; see the notes after them.", "structure": {"cell": {"a": 11.453, "b": 7.882, "c": 7.444, "beta": 122.28}, "sites": [["Hf", "4e", 0, 0.0192, 0.25], ["Mo", "8f", 0.2179, 0.278, 0.7577], ["O", "8f", 0.0931, 0.1127, 0.58], ["O", "8f", 0.1333, 0.4629, 0.6639], ["O", "8f", 0.1451, 0.2034, 0.2873], ["O", "8f", 0.1534, 0.1644, 0.9381]], "relaxed_in": "r²SCAN", "starting_structure": "a calculated one from the Materials Project"}, "values": {"host_band_gap_eV": 4.38, "stable_charges": [2, 1, 0], "further_charges_may_be_stable": true, "transition_levels": [{"charges": "+2/+1", "above_valence_band_eV": 2.43, "below_conduction_band_eV": 1.94}, {"charges": "+1/0", "above_valence_band_eV": 3.03, "below_conduction_band_eV": 1.34}], "formation_energy_with_fermi_level_at_valence_band_top_eV": {"+2": -3.6, "+1": -1.17, "0": 1.87}, "formation_energy_with_fermi_level_in_mid_gap_eV": 0.78, "growth_for_these_energies": {"favours_the_defect": "most", "chemical_potentials_from_elements_at_0_K_eV": {"Mo": -3.74, "Hf": -8.36}, "in_equilibrium_with": ["solid HfO₂ from the Materials Project", "solid Mo₉O₂₆ from the Materials Project"]}, "opposite_growth": {"chemical_potentials_from_elements_at_0_K_eV": {"Mo": -5.01, "Hf": -9.21}, "in_equilibrium_with": ["O₂ gas at 1000 K and 1 bar", "solid HfO₂ from the Materials Project"], "adds_to_formation_energy_eV": 0.42}, "unpaired_electrons": {"+2": 0, "+1": 1, "0": 2}, "capture_of_a_carrier": {"charge_before": 1, "captures": "hole", "zero_phonon_line_eV": 2.43, "relaxation_energy_eV": 0.7, "mean_phonon_energy_meV": 82, "huang_rhys_factor": null, "classical_barrier_to_nonradiative_capture_eV": null, "emission_peak_if_radiative_eV": 1.74, "emission_width_at_300_K_eV": 0.59}}, "ground_state": {"method": "r²SCAN", "program": "our DFT code", "energy_above_hull_meV_per_atom": 0, "magnetic_order": "none"}, "notes_on_the_results": {"notes": ["Aligned by the mean electrostatic potential, HSE06's valence-band top lies 0.68 eV below r²SCAN's, and its conduction-band bottom 0.38 eV above r²SCAN's, whose gap is 3.31 eV with the supercell's settings. These values leave out spin–orbit coupling, which hardly changes the ground state's gap. Unless it is said below, a deep level stays put while those edges move, so its depth changes by that edge's shift.", "The formation energies and levels are from single points in our DFT code with r²SCAN, at the same k-point, on the structures that VASP relaxed: the perfect cell's and the defect's at charges of +2, +1, 0, −1 and −2. The elements' energies are our DFT code's too, as the chemical potentials are. The structures, the spins, the orbitals that decide which states count and the relaxation that follows a capture are VASP's. So are r²SCAN's own gap and band edges above, and the energy by which the perfect crystal traps a carrier, which therefore compares only roughly with the energies here.", "At a charge of +2, it has 8 O at 1.91 to 2.22 Å, where Hf had 8 O at 2.11 to 2.29 Å. At a charge of +1, with one unpaired electron and 81% of the atoms' spin on one Mo, it has 8 O at 2.01 to 2.21 Å, where Hf had 8 O at 2.11 to 2.29 Å. At a charge of 0, with two unpaired electrons and 79% of the atoms' spin on one Mo, it has 7 O at 1.97 to 2.17 Å, where Hf had 8 O at 2.11 to 2.29 Å (of which 1 O is now 2.79 Å away). At a charge of −1, with one unpaired electron and 62% of the atoms' spin on one Mo, it has 7 O at 1.91 to 2.23 Å, where Hf had 8 O at 2.11 to 2.29 Å (of which 1 O is now 2.84 Å away).", "At a charge of +1 the defect can capture a hole from the valence-band top, which frees 2.43 eV. The atoms then move, by 1.8 amu^½ Å in mass-weighted distance, and give 0.70 eV to phonons, so the emission peaks at 1.74 eV. Of that relaxation, 0.30 eV is the correction for the cell's size, mostly for the ions' polarisation beyond it. The motion and its forces are only those within the cell. By the forces that set off that motion, the phonons' mean energy is 82 meV. That makes the band 0.56 eV wide at half its height in the cold, and 0.59 eV at 300 K. The classical barrier to capture and the Huang–Rhys factor are too sensitive to the small forces that were left on the initial structure to be given. Any error in HSE06's gap passes into these energies. Stiff modes rule the phonons' mean energy, so a Huang–Rhys factor made from it would be a lower bound. The hole is taken from its band's edge, though by this method it first traps itself in this crystal, by 0.54 eV, which would lower the zero-phonon line by as much. In our tests in GaN, this method's emission peaks were 0.15 to 0.9 eV too low.", "At a charge of −1, but for the move of the conduction-band bottom to HSE06's, electrons are bound hardly more deeply than in the perfect crystal, if at all, and may lie on the host. So that charge isn't counted. Whether a charge more negative than 0 is stable isn't known, since that turns on an energy that this method can't give.", "These numbers aren't settled, and are only for information. With the Fermi level at the valence-band top, the formation energy came out at 5.88 eV at a charge of −1 and 10.37 eV at −2. Counted from the valence-band top, the runs put the level (0/−1) at 4.02 eV.", "O₂ is taken as no richer than at 1000 K and 1 bar, and all else is at 0 K. With the Fermi level less than 1.80 eV above the valence-band top its energy is below zero, so it would form until it had pushed the Fermi level back.", "Another form of this crystal is 3 meV per atom lower, so this one may be unstable to a distortion that this supercell can't hold."]}, "run_times": {"this_property": ["Our DFT code, r²SCAN single point, 7 runs: from 14 s (22 atoms, 36 k-points) to 3.3 min (88 atoms, 1 k-point, spin-polarised, charged cell) on 4 vCPUs, summing to 8.5 min.", "Our DFT code, HSE06 single point with band energies (22 atoms, 3×3×3 k-mesh, bands at 3 k-points): 88 s on 16 vCPUs (AMD EPYC).", "Our DFT code, r²SCAN single point with band energies (22 atoms, 75 k-points, bands at 4 k-points): 17 s on 4 vCPUs (AMD EPYC).", "Our DFT code, r²SCAN DFPT Γ-point phonons, permittivity and Born charges with their ground state (22 atoms, 36 k-points, further k-points of its own for the field's response): 57 s on 16 vCPUs (AMD EPYC).", "pydefect, finite-size charge corrections, 20 runs: 2 to 5 s each on 4 vCPUs (AMD EPYC), summing to 65 s.", "Its runs, timed or not, include those on the perfect crystal, and any on an element, but not those behind its hull of competing phases."]}}